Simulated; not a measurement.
{"material": "amorphous SiO₂/largely crystalline HfO₂ with an oxide layer of 75% Ta and 25% Nb", "family": "dipole layers between amorphous silica and largely crystalline hafnia", "design": {"dopant": "Ta", "codopant": "Nb", "share": 25}, "added_cations_1e14_per_cm2": {"Nb": 1.81, "Ta": 5.44}, "method": "Learned potentials made this structure. NEP89 quenched the two films, and PET-MAD relaxed them, and then, with every mass set to 25 u, melted the middle of the stack at 5000 K, held it at 3200 K for 4.5 ps, cooled it to 1400 K in 9 ps and then to 100 K, and relaxed it. r²SCAN at 500 eV (PAW, Γ point, dipole correction) then relaxed it for up to 12 steps, towards 0.12 eV/Å. Atoms tagged 0 stayed where the potentials put them, and those tagged 2 moved as one body. The undoped stacks' and crystalline oxides' values were calculated beforehand in the DFT code, with the same PAW files. A threshold shift is the vacuum step of a blank, which is the same stack with a layer of HfO₂, less this stack's.", "check_against_measurements": "This method missed its check: for six elements, differences between mean shifts were 0.32 V off, where 0.25 was allowed and predicting no change gives 0.44. That supports a large change's direction, and not its size. The other quantities are unchecked. No measured shift was compared for Nb.", "limits": "There is no silicon channel, gate metal or fixed charge, and the layer was put at the interface by hand. The potentials have no explicit long-range electrostatics. PET-MAD's energies favour large dipoles more than r²SCAN's do, so it probably exaggerates differences between layers. The slab's free faces can set its gap. The melt's height is fixed by an assumed volume for each oxide, which the added thickness mostly repeats.", "note": "This is one small glass. Its step scatters from glass to glass by 0.6 to 1.2 V, depending on the layer, so only the mean of many is a prediction. A state's shares are as the DFT code divides it among the atoms, and another division would give other shares.", "zero_of_the_shifts": "The blank only adds HfO₂ to HfO₂, which should shift nothing, yet its vacuum step lies 0.26 ± 0.05 V from that of the stack with no layer, for an unknown cause. So the zero of these shifts is unsure by about that much, and those from the blank were mostly more negative than the measured ones. This layer's mean shift is negative from the blank and positive from the stack with no layer, so the calculation doesn't show which way it moves a threshold.", "threshold_shift_of_all_cells_V": {"mean": -0.196, "standard_error": 0.076, "cells": 127, "mean_from_the_stack_with_no_layer": 0.067}, "r2SCAN": {"vacuum_step_hafnia_less_silica_eV": -0.627, "slab_gap_eV": 3.014, "highest_filled_state_shares": {"O": 0.96, "Si": 0.01, "Hf": 0.02, "Ta": 0.01, "Nb": 0.0}, "lowest_empty_state_shares": {"O": 0.44, "Si": 0.56, "Hf": 0.01, "Ta": 0.0, "Nb": 0.0}, "threshold_shift_V": -0.324, "largest_force_left_eV_per_angstrom": 0.104, "dopants": {"Nb": {"effective_coordination_number": 4.92, "oxygen_bond_angstrom": 1.946, "share_of_its_oxygens_on_Si": 0.11, "share_of_its_oxygens_on_Hf": 0.44}, "Ta": {"effective_coordination_number": 4.99, "oxygen_bond_angstrom": 1.938, "share_of_its_oxygens_on_Si": 0.19, "share_of_its_oxygens_on_Hf": 0.65}}, "Si_O_Si_bridges": 41, "oxygens_on_one_Si": 13, "O_O_bonds": 0}, "structure_from_the_learned_potentials": {"cell_angstrom": [10.5, 10.5, 30.0], "elements": "O O O O Si O O Si O O O Si O O Si O O Si O O O O O O O O O O Si O Si O Si O O Si O Si O O O O Si O Si O O Si O O Si Si Si O O Si O O O O O Si Si O Si Si O Si Si Si O O O O O O O O O O Hf Hf Hf Hf Hf O Hf O O Hf Hf O O O O O O O O Hf O O O Hf Hf O Hf O O Hf Hf O Hf O O Hf O O O O O O Hf O O Hf Hf Hf O O Hf Hf Hf O Hf O O O O O O O O O O O Ta O O O Nb O O Nb Ta O Ta O O O O O O Ta O Ta O O O O O Ta", "tags": "0100001010110000100011001011011001110111011010101010100011111110001101102121212122212111221212222211221212211112222121111221121121112222111112211111111111111111111111111111", "positions_angstrom": [[1.927, 1.31, 7.765], [6.414, 6.404, 12.461], [3.949, 4.829, 5.994], [0.362, 1.265, 5.644], [1.901, 1.433, 6.132], [4.692, 8.739, 5.51], [4.686, 5.271, 14.165], [2.369, 4.428, 6.124], [3.204, 1.263, 11.116], [0.579, 6.617, 7.568], [0.089, 7.715, 12.893], [4.826, 3.651, 14.108], [9.398, 4.539, 7.345], [5.057, 4.369, 8.195], [8.849, 8.543, 6.19], [2.846, 0.21, 5.618], [0.807, 0.983, 12.257], [0.757, 1.27, 8.882], [10.086, 7.746, 5.469], [2.122, 8.178, 5.989], [8.354, 1.858, 16.151], [8.803, 6.076, 11.742], [7.41, 8.107, 5.557], [7.438, 3.297, 8.57], [5.15, 2.667, 10.117], [5.612, 6.641, 6.804], [6.18, 10.268, 11.843], [2.472, 9.437, 11.789], [5.364, 5.053, 6.764], [0.75, 4.17, 12.138], [3.874, 2.754, 11.146], [6.166, 9.104, 7.628], [8.04, 3.655, 7.093], [2.785, 3.833, 10.582], [0.38, 5.047, 9.688], [8.456, 8.187, 9.33], [9.86, 1.13, 8.077], [1.86, 0.296, 11.265], [6.366, 3.334, 14.453], [0.645, 2.542, 9.869], [2.357, 2.89, 5.571], [7.716, 9.578, 9.741], [5.335, 6.663, 13.656], [6.804, 4.389, 6.283], [1.142, 3.915, 10.61], [1.598, 4.3, 7.58], [8.721, 0.69, 11.454], [5.981, 8.136, 6.32], [9.479, 0.061, 13.84], [1.528, 5.65, 5.369], [9.737, 1.12, 12.635], [9.491, 1.085, 6.49], [6.075, 3.764, 9.356], [8.904, 10.156, 6.038], [3.611, 9.394, 7.816], [0.962, 7.053, 6.051], [4.356, 3.11, 12.646], [9.799, 7.968, 10.24], [7.378, 7.018, 9.793], [1.145, 0.03, 9.827], [6.614, 4.717, 10.542], [7.279, 6.052, 11.147], [7.657, 9.966, 11.351], [8.875, 8.168, 7.764], [4.966, 9.235, 8.707], [0.256, 5.11, 8.083], [4.224, 7.541, 12.902], [0.132, 7.286, 14.481], [3.306, 9.262, 6.216], [9.435, 7.597, 11.801], [4.832, 8.783, 10.143], [8.444, 2.309, 6.27], [2.571, 6.541, 24.569], [2.417, 3.404, 17.306], [2.567, 1.292, 24.572], [7.152, 9.841, 15.179], [6.069, 8.981, 24.627], [7.814, 2.814, 18.972], [4.316, 1.331, 22.617], [4.914, 0.619, 18.727], [9.57, 5.17, 23.097], [4.319, 2.585, 24.201], [0.82, 7.833, 24.199], [7.704, 7.527, 16.494], [7.818, 7.834, 24.199], [0.087, 0.926, 18.608], [9.511, 3.965, 19.416], [9.597, 0.064, 20.894], [7.818, 1.334, 22.616], [0.82, 2.583, 24.2], [0.683, 1.419, 20.492], [2.57, 8.982, 24.631], [4.23, 8.536, 19.26], [0.821, 4.055, 22.811], [0.815, 1.333, 22.615], [2.57, 3.733, 24.629], [9.568, 6.538, 24.569], [7.816, 6.584, 22.614], [4.001, 2.957, 19.231], [7.49, 3.752, 15.977], [6.068, 6.54, 24.569], [9.57, 3.729, 24.622], [2.569, 5.352, 20.98], [2.572, 10.42, 23.102], [9.547, 9.44, 18.937], [6.069, 1.292, 24.572], [6.069, 5.17, 23.098], [9.438, 2.597, 13.125], [5.891, 7.578, 14.929], [7.974, 6.775, 20.378], [4.391, 1.42, 20.514], [7.819, 9.307, 22.811], [6.069, 10.42, 23.101], [9.57, 8.978, 24.622], [6.07, 3.732, 24.626], [6.073, 4.094, 19.332], [4.317, 6.582, 22.612], [7.716, 10.369, 19.112], [6.311, 7.979, 20.413], [1.14, 3.234, 19.788], [4.358, 5.558, 18.987], [4.319, 4.055, 22.812], [4.319, 7.832, 24.199], [9.449, 2.598, 20.867], [7.26, 5.641, 16.628], [7.82, 2.585, 24.2], [7.775, 1.425, 20.462], [4.392, 9.31, 12.153], [4.319, 9.305, 22.812], [9.698, 5.445, 20.954], [2.557, 4.5, 19.061], [4.375, 6.93, 20.483], [9.571, 10.42, 23.099], [0.823, 9.306, 22.813], [2.57, 5.17, 23.099], [7.819, 4.056, 22.81], [5.974, 0.103, 20.966], [6.041, 5.492, 20.956], [6.062, 2.674, 20.764], [9.884, 7.96, 20.437], [2.541, 0.949, 17.176], [9.57, 1.288, 24.572], [0.818, 6.581, 22.615], [0.866, 2.903, 15.153], [2.414, 7.846, 20.766], [2.544, 0.611, 20.868], [5.832, 9.441, 19.088], [4.422, 10.071, 13.988], [7.842, 5.2, 19.197], [5.167, 0.801, 16.238], [0.861, 2.206, 16.954], [9.059, 9.386, 16.929], [3.532, 9.055, 16.414], [1.717, 9.553, 16.619], [0.931, 6.818, 20.585], [1.007, 5.867, 18.94], [4.184, 2.194, 17.049], [9.162, 7.368, 15.152], [6.152, 8.768, 17.332], [8.231, 8.649, 12.15], [0.397, 0.477, 16.036], [1.094, 8.353, 15.285], [8.93, 4.462, 14.82], [8.788, 0.177, 15.577], [8.325, 7.69, 18.538], [10.497, 4.037, 13.945], [3.958, 2.944, 15.301], [5.728, 3.348, 17.36], [10.143, 3.497, 17.548], [0.717, 5.775, 14.459], [0.994, 8.904, 18.15], [5.212, 9.527, 15.543]]}, "structure_after_r2SCAN": {"cell_angstrom": [10.5, 10.5, 30.0], "elements": "O O O O Si O O Si O O O Si O O Si O O Si O O O O O O O O O O Si O Si O Si O O Si O Si O O O O Si O Si O O Si O O Si Si Si O O Si O O O O O Si Si O Si Si O Si Si Si O O O O O O O O O O Hf Hf Hf Hf Hf O Hf O O Hf Hf O O O O O O O O Hf O O O Hf Hf O Hf O O Hf Hf O Hf O O Hf O O O O O O Hf O O Hf Hf Hf O O Hf Hf Hf O Hf O O O O O O O O O O O Ta O O O Nb O O Nb Ta O Ta O O O O O O Ta O Ta O O O O O Ta", "tags": "0100001010110000100011001011011001110111011010101010100011111110001101102121212122212111221212222211221212211112222121111221121121112222111112211111111111111111111111111111", "positions_angstrom": [[1.927, 1.31, 7.765], [6.406, 6.416, 12.446], [3.949, 4.829, 5.994], [0.362, 1.265, 5.644], [1.901, 1.433, 6.132], [4.692, 8.739, 5.51], [4.653, 5.322, 14.128], [2.369, 4.428, 6.124], [3.218, 1.269, 11.12], [0.579, 6.617, 7.568], [0.076, 7.79, 12.87], [4.826, 3.704, 14.079], [9.398, 4.539, 7.345], [5.057, 4.369, 8.195], [8.849, 8.543, 6.19], [2.846, 0.21, 5.618], [0.806, 1.074, 12.236], [0.757, 1.27, 8.882], [10.086, 7.746, 5.469], [2.122, 8.178, 5.989], [8.378, 1.865, 16.089], [8.797, 6.134, 11.735], [7.41, 8.107, 5.557], [7.438, 3.297, 8.57], [5.166, 2.676, 10.116], [5.612, 6.641, 6.804], [6.167, 10.365, 11.764], [2.442, 9.479, 11.842], [5.364, 5.053, 6.764], [0.781, 4.165, 12.123], [3.882, 2.768, 11.13], [6.166, 9.104, 7.628], [8.04, 3.655, 7.093], [2.795, 3.83, 10.542], [0.388, 5.06, 9.685], [8.454, 8.229, 9.324], [9.86, 1.13, 8.077], [1.85, 0.331, 11.281], [6.372, 3.406, 14.419], [0.644, 2.562, 9.839], [2.357, 2.89, 5.571], [7.727, 9.635, 9.701], [5.331, 6.707, 13.631], [6.804, 4.389, 6.283], [1.154, 3.922, 10.593], [1.598, 4.3, 7.58], [8.731, 0.74, 11.421], [5.981, 8.136, 6.32], [9.504, 0.09, 13.797], [1.528, 5.65, 5.369], [9.732, 1.174, 12.612], [9.491, 1.085, 6.49], [6.08, 3.778, 9.356], [8.904, 10.156, 6.038], [3.611, 9.394, 7.816], [0.962, 7.053, 6.051], [4.351, 3.152, 12.624], [9.795, 8.021, 10.233], [7.373, 7.065, 9.785], [1.143, 0.044, 9.842], [6.622, 4.756, 10.512], [7.274, 6.092, 11.132], [7.649, 10.036, 11.308], [8.875, 8.168, 7.764], [4.966, 9.235, 8.707], [0.256, 5.11, 8.083], [4.26, 7.628, 12.872], [0.119, 7.321, 14.442], [3.306, 9.262, 6.216], [9.417, 7.662, 11.79], [4.814, 8.779, 10.141], [8.444, 2.309, 6.27], [2.606, 6.483, 24.529], [2.43, 3.406, 17.254], [2.602, 1.234, 24.532], [7.166, 9.883, 15.103], [6.104, 8.923, 24.588], [7.845, 2.768, 18.939], [4.351, 1.273, 22.578], [4.94, 0.548, 18.711], [9.605, 5.112, 23.058], [4.354, 2.527, 24.162], [0.856, 7.775, 24.16], [7.704, 7.527, 16.46], [7.853, 7.776, 24.159], [0.104, 0.911, 18.565], [9.543, 3.917, 19.389], [9.644, 0.011, 20.844], [7.854, 1.276, 22.577], [0.855, 2.525, 24.16], [0.722, 1.369, 20.451], [2.605, 8.924, 24.591], [4.284, 8.443, 19.192], [0.856, 3.997, 22.772], [0.85, 1.275, 22.576], [2.605, 3.675, 24.589], [9.603, 6.48, 24.53], [7.852, 6.526, 22.575], [4.023, 2.9, 19.162], [7.5, 3.764, 15.954], [6.103, 6.482, 24.53], [9.605, 3.671, 24.583], [2.592, 5.289, 20.939], [2.607, 10.362, 23.063], [9.578, 9.401, 18.894], [6.104, 1.234, 24.532], [6.104, 5.112, 23.059], [9.406, 2.647, 13.101], [5.906, 7.602, 14.905], [8.013, 6.73, 20.338], [4.42, 1.371, 20.466], [7.854, 9.249, 22.772], [6.104, 10.362, 23.062], [9.605, 8.92, 24.583], [6.105, 3.674, 24.586], [6.105, 4.049, 19.306], [4.352, 6.524, 22.573], [7.75, 10.327, 19.09], [6.348, 7.921, 20.397], [1.177, 3.178, 19.732], [4.388, 5.5, 18.952], [4.354, 3.997, 22.772], [4.354, 7.774, 24.16], [9.488, 2.547, 20.832], [7.27, 5.646, 16.606], [7.855, 2.527, 24.16], [7.81, 1.38, 20.425], [4.384, 9.398, 12.127], [4.354, 9.247, 22.773], [9.74, 5.396, 20.913], [2.578, 4.469, 19.015], [4.414, 6.871, 20.442], [9.606, 10.362, 23.06], [0.858, 9.248, 22.773], [2.605, 5.112, 23.059], [7.854, 3.998, 22.771], [5.998, 0.042, 20.93], [6.069, 5.431, 20.917], [6.088, 2.619, 20.724], [9.919, 7.908, 20.39], [2.563, 0.948, 17.135], [9.605, 1.23, 24.532], [0.853, 6.523, 22.575], [0.879, 2.922, 15.125], [2.455, 7.795, 20.729], [2.578, 0.566, 20.832], [5.873, 9.388, 19.069], [4.468, 10.161, 13.95], [7.877, 5.161, 19.162], [5.172, 0.811, 16.227], [0.878, 2.194, 16.925], [9.067, 9.391, 16.892], [3.553, 9.059, 16.341], [1.748, 9.553, 16.583], [0.97, 6.768, 20.55], [1.038, 5.826, 18.896], [4.196, 2.214, 17.006], [9.14, 7.402, 15.09], [6.179, 8.802, 17.273], [8.198, 8.707, 12.11], [0.43, 0.492, 15.99], [1.083, 8.359, 15.269], [8.95, 4.482, 14.822], [8.809, 0.182, 15.534], [8.324, 7.674, 18.504], [10.502, 4.057, 13.93], [3.971, 2.974, 15.268], [5.763, 3.339, 17.315], [10.147, 3.48, 17.506], [0.705, 5.812, 14.411], [1.029, 8.898, 18.112], [5.24, 9.559, 15.498]]}, "run_times": ["melt and quench of 2 cells with the learned potential PET-MAD, 64 runs (172 atoms): 3,466 to 6,627 s each on 4 vCPUs (AMD EPYC, Intel Xeon).", "r²SCAN relaxation, 128 runs (172 atoms): 137 to 808 s each on 16 vCPUs (AMD EPYC, Intel Xeon).", "HSE06 single point, 4 runs (172 atoms): 474 to 618 s each on 16 vCPUs (AMD EPYC)."]}